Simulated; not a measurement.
{"material": "Ce(111) on Ti-ended TiB₂(0001) (aluminium diboride structure)", "family": "metal films on borides", "design": {"metal": "Ce(111)", "substrate": "TiB2(0001):Ti"}, "method": "The DFT code. r²SCAN+rVV10 with PAW at 450 eV, with spin where the film is Fe, Co, Ni or Cr. A film of four planes (six for Ga, Sb and Bi) is strained to share a cell with the ceramic's slab, usually of up to 140 atoms. PET-MAD picks the best of 16 placings, and DFT relaxes the ceramic's upper half and the film's two nearest planes, with the rest of the film rigid. Each material's crystal and surface energy were calculated once beforehand, and aren't among a design's timed runs.", "check_against_measurements": {"summary": "The work of adhesion was compared with published wetting, mostly read at second hand (Samsonov 1973, Passerone 2006 and 2007, and others). Nearly all is of liquid drops, whose works were divided by 0.78, the median ratio of the liquids' measured tensions to the calculated surface energies. On 18 pairs, changes were 1.21 J/m² off, against 1.36 for predicting none. All 18 were calculated to wet fully, though 13 were measured at over 90°, perhaps on oxidised faces. Each value is then twice the metal's surface energy, whatever the substrate. With one disputed pair, Cu on TiB₂, the method is no better than predicting no change. The height is unchecked. Those pairs are all on TiB₂, ZrB₂ and HfB₂, so the other borides are unchecked, as are films of Sb, Bi and compounds.", "properties": {"work of adhesion": {"bar": "missed, with an error in a change of 1.21 J/m² where at most 0.45 was allowed, and 55% of signs right where 80% were needed", "least_change_taken_as_resolved": "1.3 J/m²"}}}, "no_result": "A structure did not settle.", "run_times": ["search of a film's placings with PET-MAD (109 atoms): 102 s on 16 vCPUs (AMD EPYC).", "r²SCAN+rVV10 relaxation of a slab, 8 runs (28 to 109 atoms): 503 to 10,020 s each on 16 vCPUs (Intel Xeon).", "r²SCAN+rVV10 relaxation of a slab (81 atoms): 37 s on 16 vCPUs (Intel Xeon)."]}